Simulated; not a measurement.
{"formula": "LaCuMg2S4", "space_group": "Cmcm", "property": "Bader charges", "method": {"name": "r²SCAN, with Bader's analysis of the density", "program": "our DFT code", "known_error": "In our tests on over 100 crystals, our DFT code's and VASP's mean charges of an element differed by 0.01 e in the median, and by about 0.3 e at most, in perchlorates, where our DFT code's match a calculation with all the electrons."}, "notes": ["Sites are numbered by element in the order of the structure's list, and are given only where an element's atoms differ by 0.05 e or more.", "A Bader charge is not an oxidation state: in a salt it's usually smaller, and in an alloy it also counts how the atoms share the space.", "Our own script averages the atoms' charges, and gives any maximum of the density on a bond between two like atoms of a non-metal or metalloid to those atoms.", "The remaining notes are on the crystal's structure and ground state.", "r²SCAN puts Cu's and Ag's filled d levels too high, so such a compound's gap is typically 0.6 to 1.1 eV too narrow, and can close."], "values": {"mean_charges_e": {"La": 1.89, "Cu": 0.45, "Mg": 1.71, "S": -1.44}, "charges_of_unlike_sites_e": {"S1": -1.61, "S2": -1.32, "S3": -1.42}, "mean_basin_volumes_Å3": {"La": 20.5, "Cu": 12.3, "Mg": 5.8, "S": 27.5}}, "structure": {"cell": {"a": 3.838, "b": 12.507, "c": 12.87}, "sites": [["La", "4c", 0, 0.1185, 0.25], ["Cu", "4c", 0, 0.8494, 0.25], ["Mg", "8f", 0, 0.3734, 0.0553], ["S", "4a", 0, 0, 0], ["S", "4c", 0, 0.4465, 0.25], ["S", "8f", 0, 0.271, 0.6143]], "relaxed_in": "r²SCAN", "starting_structure": "a calculated one from the Alexandria database"}, "ground_state": {"method": "r²SCAN", "program": "our DFT code", "energy_above_hull_meV_per_atom": 48, "magnetic_order": "none"}, "run_times": {"this_property": ["Our DFT code, r²SCAN single point with Bader charges (16 atoms, 180 k-points): 33 s on 4 vCPUs (AMD EPYC)."]}}